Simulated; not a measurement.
{"title": "Dissociative adsorption, on bare rutile TiO₂(110): AlMe₃ monomer dissociates at its bond to Me", "sort": "dissociative adsorption", "process": "Steps of this sort occur in chemical vapour and atomic layer deposition. These molecules and this surface are one of many combinations that were calculated for comparison, and need not be a working process.", "equation": "AlMe₃ → AlMe₂* + Me*", "notation": "A star marks what is bound to the surface. Me is methyl. AlMe₃ arrives as a monomer. Such compounds can form dimers or chains, and the energies leave out what it takes to part those.", "surface": "bare rutile TiO₂(110)", "molecules": ["AlMe₃, trimethylaluminium (TMA)"], "series": [{"series": "on several surfaces: AlMe₃ monomer dissociates at its bond to Me", "what_changes": "the surface", "here": "bare rutile TiO₂(110)"}, {"series": "on bare rutile TiO₂(110): MMe₃ dissociates at its bond to Me", "what_changes": "the central atom M", "here": "Al (monomer)"}], "method": {"slab": "The slab was cut from the bulk crystal, with 3 trilayers, of which the lowest is held. Its back has split water, which stands in for the crystal below. The cell has r²SCAN+rVV10's own lattice constants. Binding on this face swings with the number of layers. On the bare slab, split water is bound about 0.1 eV (8%) more strongly than the mean for six and seven layers, and NH₃ within 2% of it. The slab's highest filled level lies in its lower half, about 0.3 eV inside the upper half's gap. For this record DFT relaxed all but the 54 held atoms of the slab's 126 (Ti₃₆H₁₂O₇₈), in a periodic cell of 10.97 by 10.97 Å at 72° (1.15 nm²) that is 27.5 Å high.", "dft": "Plane-wave PAW DFT in our DFT code, with a cutoff of 540 eV (around which the plane waves fade out), a 2×2 mesh of k-points shifted from Γ by 0.5 and 0.5 of a step, Gaussian smearing of 0.01 eV and a dipole correction. Each gas is one molecule in a box, at the same cutoff. Structures were converged on r²SCAN+rVV10's own forces, to 0.03 eV/Å unless a doubt says otherwise, by our optimiser, in which a learned potential only chooses the next point. Each energy is then a single point with a search for lower electronic states, magnetic ones included. The values in HSE06-D3(BJ), rev-vdW-DF2, RPBE and ωB97M-V are such single points on r²SCAN+rVV10's structures, and not those methods' own minima or saddles. RPBE has no dispersion term, so can put a state that dispersion binds, as it does a large adsorbed molecule, far too high.", "search": "Paths were searched with the potential PET-MAD (PET-MAD-S 1.6, learned from r²SCAN without spin), with D3(BJ) added. From 4 choices of reacting atoms it relaxed 220 poses with the bonds half made, tried to climb from 32 of them to saddles, and drove the bonds from 20 other starts, and found 20 paths, repeats included. The choices were of these sorts: with the molecule's Al brought to an O atom bonded to two Ti, and its C to a Ti atom bonded to five O; with the molecule's Al brought to an O atom bonded to three Ti, and its C to a Ti atom bonded to five O, across the bond between those. A second learned potential made 140 further searches for saddles and relaxed 200 poses of the adsorbed gas. 5 of the lowest paths were then tried in DFT. The record gives one that runs downhill from the gas if there is one, and otherwise the lowest, preferring those without side reactions. Each saddle has a negative curvature in DFT, and was followed down on both sides. A lower path, or another reaction altogether, may exist. Any barrier between the gas and the path's start wasn't searched for in DFT.", "zero_point_terms": "They are harmonic, from the vibrations of 15 atoms at and around the reacting bonds, with all the others held. Each is for r²SCAN+rVV10's own states, and needn't suit a method whose value is between others. None is given for a value whose free molecule isn't wholly among those atoms.", "warnings": "The optimiser's points go through the program's interface for dynamics, which can warn of a trajectory's energy whenever the search jumps to an unrelated structure. A real change of electronic state at a given structure shows against its single point, and is then listed as a doubt."}, "known_errors": ["This sort of step missed our check against measurements. Against 2 measured activation energies of water's and methanol's sticking on Si(001), with zero-point terms added, r²SCAN+rVV10 was off by 0.45 eV on average (123% of their mean size), and too low in each. On the same structures the error was 0.27 eV (74%) in HSE06-D3(BJ), 0.33 eV (92%) in rev-vdW-DF2, 0.15 eV (40%) in RPBE. An apparent activation energy of sticking is only a rough measure of the saddle's energy from the gas. No precursor was checked.", "In 97 random steps of this kind, searched with one potential, a second search with twice the tries found a path more than 0.1 eV lower, or one with no barrier, in 16, where barriers averaged 0.9 eV. Three slower ones hadn't ended, and neither search can find a mechanism that wasn't among its routes.", "On our structures, mostly of non-metals, VASP's single points repeated 133 of r²SCAN+rVV10's barriers to 0.008 eV on average (1% of their mean size), and 159 reaction energies to 0.012 eV (1%). A finer k-mesh moved such values by under 0.01 eV on average (under 1%), and by 0.17 eV at most.", "Energies are electronic ones, extrapolated to no smearing, with no zero-point, thermal or entropy terms and no spin–orbit coupling. They hold for this slab and coverage, and the slab's size wasn't varied for this case."], "doubts": ["Some of these results are doubtful; see the notes after them."], "reacting_bonds": {"site_and_mechanism": "with the molecule's Al brought to an O atom bonded to three Ti, and its C to a Ti atom bonded to five O, across the bond between those", "bonds_to_form": ["Al127–O110", "C132–Ti98"], "bonds_to_break": ["Al127–C132"], "bonds_free_to_break_or_stay": ["O110–Ti98"]}, "outcome": "One saddle was found on the path.", "values": [{"quantity": "barrier", "definition": "The energy of the saddle less that of the adsorbed complex. The path itself starts 0.07 eV above the latter, and no barrier between those two was calculated.", "eV": {"r²SCAN+rVV10": 0.08, "HSE06-D3(BJ)": 0.07, "rev-vdW-DF2": 0.14, "RPBE": 0.58, "ωB97M-V": 0.17}, "agreement": "The slab's 4 methods with dispersion span 0.10 eV.", "zero_point_term_to_add_eV": {"r²SCAN+rVV10": -0.01}}, {"quantity": "saddle's energy from the gas", "definition": "The energy of the saddle less that of the reactants apart. It's negative where the saddle lies below the gas's level.", "eV": {"r²SCAN+rVV10": -1.49, "HSE06-D3(BJ)": -1.66, "rev-vdW-DF2": -1.12, "RPBE": 0.52, "ωB97M-V": -1.48}, "agreement": "The slab's 4 methods with dispersion agree on the sign, and span 0.54 eV, or 36% of r²SCAN+rVV10's value. RPBE, without dispersion, has the opposite sign to r²SCAN+rVV10."}, {"quantity": "reverse barrier, with further reactions", "definition": "The energy of the saddle less that of the path's end. It isn't that of the equation as written, since other bonds have changed too (in the path's end, Ti99–C128, O122–Al127 and O123–Al127 formed, and Al127–C128 parted).", "eV": {"r²SCAN+rVV10": 0.35, "HSE06-D3(BJ)": 0.44, "rev-vdW-DF2": 0.31, "RPBE": 0.51, "ωB97M-V": 0.71}, "agreement": "The slab's 4 methods with dispersion span 0.40 eV, or 114% of r²SCAN+rVV10's value.", "zero_point_term_to_add_eV": {"r²SCAN+rVV10": -0.01}}, {"quantity": "adsorption energy", "definition": "The energy of the adsorbed complex less that of the reactants apart. It's negative where the gas binds, before it reacts. Only places near the reacting sites were searched.", "eV": {"r²SCAN+rVV10": -1.57, "HSE06-D3(BJ)": -1.73, "rev-vdW-DF2": -1.26, "RPBE": -0.06, "ωB97M-V": -1.65}, "agreement": "The slab's 4 methods with dispersion agree on the sign, and span 0.47 eV, or 30% of r²SCAN+rVV10's value. RPBE, without dispersion, has the same sign as r²SCAN+rVV10."}, {"quantity": "reaction energy, with further reactions", "definition": "The energy of the path's end less that of the reactants apart. It's negative where the step releases energy. The product is the minimum in which this path ends, and may not be the lowest. It isn't that of the equation as written, since other bonds have changed too (in the path's end, Ti99–C128, O122–Al127 and O123–Al127 formed, and Al127–C128 parted).", "eV": {"r²SCAN+rVV10": -1.84, "HSE06-D3(BJ)": -2.1, "rev-vdW-DF2": -1.42, "RPBE": 0.01, "ωB97M-V": -2.19}, "agreement": "The slab's 4 methods with dispersion agree on the sign, and span 0.77 eV, or 42% of r²SCAN+rVV10's value."}, {"quantity": "reaction energy to the lowest product found", "definition": "The same equation's energy, to the lowest product of a separate search over sites and conformers, which a learned potential proposed and DFT relaxed. No path to that product was calculated. This case's series take this value. Its route or site, before it relaxed: with the molecule's Al brought to an O atom bonded to two Ti, and its C to a Ti atom bonded to five O. In it Ti100 is bonded to O112, O111, O115, O120, C132 and O88; O121 is bonded to Al127, Ti103 and Ti108; Al127 is bonded to O126, O121, C136 and C128; C132 is bonded to H134, H135, H133 and Ti100.", "eV": {"r²SCAN+rVV10": -2.26, "HSE06-D3(BJ)": -2.43, "rev-vdW-DF2": -1.95, "RPBE": -0.78, "ωB97M-V": -2.43}, "agreement": "The slab's 4 methods with dispersion agree on the sign, and span 0.48 eV, or 21% of r²SCAN+rVV10's value. RPBE, without dispersion, has the same sign as r²SCAN+rVV10."}], "notes": ["In the potential, 3 of the 20 paths that were found reached the product with no saddle.", "No rate is given, since the barrier or the vibrations that were calculated don't support one."], "states": {"about": "All of these are r²SCAN+rVV10's, unless a key names another method. An atom's number is its place in the cell, and a bonded neighbour is any atom within about 1.3 times the sum of the covalent radii, which at a saddle can be a mere contact. Energies count from the surface before the step, with any arriving gas far away. An imaginary wavenumber is from DFT's curvature along a direction that the optimiser's model gave, so its size is a lower limit. Stiff vibrations are the harmonic ones above 1300 cm⁻¹, of the atoms around the reacting bonds alone. A slab's gap and edges are those of the whole thin slab at its k-points, surface states and underside included, so they aren't the material's own. Those points omit Γ, so they can overstate even the slab's gap, and serve only to compare states. Where a molecule has no bound empty level, its LUMO is a state of its box. The dipole is the whole cell's, and is positive where its positive end is on top.", "in_order": [{"state": "the surface before the step", "is": "a minimum", "lengths_Å": {"O110–Ti98": 1.94}, "bonded_neighbours_Å": {"Ti98": "O86 1.80, O110 1.94, O119 1.94, O109 1.94, O118 1.94", "O110": "Ti98 1.94, Ti99 1.94, Ti104 2.02"}, "bader_charges_e": {"Ti98": 2.33, "O110": -1.21}, "gap_eV": {"r²SCAN+rVV10": 2.38, "HSE06-D3(BJ)": 3.51}, "band_edges_from_the_vacuum_eV": {"r²SCAN+rVV10": {"highest_filled": -7.6, "lowest_empty": -5.22}, "HSE06-D3(BJ)": {"highest_filled": -8.33, "lowest_empty": -4.82}}, "dipole_e_Å": -0.52}, {"state": "the arriving gas", "is": "a molecule of AlC₃H₉", "lengths_Å": {"Al127–C132": 1.95}, "stiff_vibrations_per_cm": [1442, 1446, 3004, 3067, 3096], "bonded_neighbours_Å": {"Al127": "C128 1.95, C132 1.95, C136 1.95", "C132": "H133 1.09, H134 1.09, H135 1.10, Al127 1.95"}, "bader_charges_e": {"Al127": 2.35, "C132": -0.75}, "homo_lumo_gap_eV": {"r²SCAN+rVV10": 5.74, "HSE06-D3(BJ)": 6.39}}, {"state": "the adsorbed complex", "is": "a minimum off the path, the lowest that was found with the gas whole, which may lie at another site", "energy_eV": -1.57, "lengths_Å": {"Al127–C132": 1.95, "Al127–O122": 1.82, "C128–Ti101": 2.19}, "stiff_vibrations_per_cm": [1440, 1444, 3009, 3075, 3098], "bonded_neighbours_Å": {"Ti101": "O115 1.91, O116 1.92, O113 1.98, O112 1.98, O89 2.19, C128 2.19", "O122": "Al127 1.82, Ti104 1.95, Ti103 1.96", "Al127": "O122 1.82, C132 1.95, C136 1.95, C128 2.30", "C128": "H129 1.09, H130 1.10, H131 1.10, Ti101 2.19, Al127 2.30", "C132": "H133 1.09, H134 1.09, H135 1.09, Al127 1.95"}, "bader_charges_e": {"Ti101": 2.3, "O122": -1.39, "Al127": 2.42, "C128": -0.7, "C132": -0.72, "sum over the atoms from the gas": 0.33}, "gap_eV": {"r²SCAN+rVV10": 1.48, "HSE06-D3(BJ)": 2.49}, "dipole_e_Å": -0.45, "other_bonds_since_the_reactants": "Ti101–C128 and O122–Al127 formed, and O89–Ti101 lengthened by over a fifth"}, {"state": "the path's start", "is": "a minimum", "energy_eV": -1.5, "lengths_Å": {"Al127–O110": 1.9, "C132–Ti98": 2.46, "Al127–C132": 2.04, "O110–Ti98": 2.04}, "other_bonds_since_the_reactants": "Ti99–C128 formed"}, {"state": "the saddle", "is": "a saddle", "energy_eV": -1.49, "lengths_Å": {"Al127–O110": 1.92, "C132–Ti98": 2.39, "Al127–C132": 2.08, "O110–Ti98": 2.01}, "angles_deg": {"C132–Al127–O110": 96, "Ti98–O110–Al127": 98, "Al127–C132–Ti98": 83, "O110–Ti98–C132": 84}, "imaginary_wavenumber_per_cm": 67, "stiff_vibrations_per_cm": [1435, 1439, 3006, 3052, 3105], "bonded_neighbours_Å": {"Ti98": "O118 1.92, O86 1.93, O119 1.93, O109 1.94, O110 2.01, C132 2.39", "O110": "Al127 1.92, Ti98 2.01, Ti99 2.02, Ti104 2.11", "Al127": "O110 1.92, C136 1.95, C128 2.08, C132 2.08", "C132": "H134 1.09, H133 1.10, H135 1.10, Al127 2.08, Ti98 2.39"}, "bader_charges_e": {"Ti98": 2.33, "O110": -1.4, "Al127": 2.44, "C132": -0.75, "sum over the atoms from the gas": 0.37}, "gap_eV": {"r²SCAN+rVV10": 1.75, "HSE06-D3(BJ)": 2.73}, "dipole_e_Å": -0.41, "other_bonds_since_the_reactants": "Ti99–C128 formed"}, {"state": "the path's end", "is": "a minimum", "energy_eV": -1.84, "lengths_Å": {"Al127–O110": 1.86, "C132–Ti98": 2.1, "Al127–C132": 3.17, "O110–Ti98": 1.99}, "stiff_vibrations_per_cm": [1416, 1432, 3011, 3103, 3125], "bonded_neighbours_Å": {"Ti98": "O119 1.93, O118 1.94, O109 1.96, O110 1.99, O86 2.33, C132 2.10", "O110": "Al127 1.86, Ti99 1.99, Ti98 1.99, Ti104 2.50", "Al127": "O123 1.81, O122 1.81, O110 1.86, C136 1.93", "C132": "H133 1.09, H135 1.09, H134 1.09, Ti98 2.10"}, "bader_charges_e": {"Ti98": 2.25, "O110": -1.41, "Al127": 2.49, "C132": -0.43, "sum over the atoms from the gas": 0.96}, "gap_eV": {"r²SCAN+rVV10": 2.2, "HSE06-D3(BJ)": 3.29}, "dipole_e_Å": -0.28, "other_bonds_since_the_reactants": "Ti99–C128, O122–Al127 and O123–Al127 formed, and O86–Ti98, O87–Ti99, Ti104–O110 and Al127–C128 parted"}]}, "structures": {"about": "Positions in Å of the reacting groups and the atoms that hold them, with the vacuum along +z. The slab is periodic in its plane, so two bonded atoms may be printed a cell apart. The minima and saddles are r²SCAN+rVV10's.", "the path's start": "O86 2.38 1.76 12.90; Ti98 2.41 1.63 14.80; Ti99 4.88 3.43 14.81; Ti104 1.64 5.27 14.91; O109 0.48 1.80 14.94; O110 2.87 3.59 15.15; O118 1.92 -0.20 14.86; O119 4.33 1.58 14.86; O122 0.52 4.32 16.03; O123 2.88 6.05 16.03; Al127 2.96 3.47 17.04; C128 5.00 3.44 17.25; H129 4.77 3.00 18.23; H130 5.40 4.43 17.47; H131 5.81 2.79 16.92; C132 2.35 1.54 17.26; H133 2.68 0.56 16.91; H134 1.28 1.49 17.49; H135 2.87 1.59 18.23; C136 2.29 4.48 18.56; H137 2.44 3.91 19.48; H138 2.82 5.43 18.68; H139 1.22 4.71 18.49", "the saddle": "O86 2.38 1.76 12.90; Ti98 2.40 1.66 14.82; Ti99 4.86 3.44 14.82; Ti104 1.61 5.29 14.83; O109 0.46 1.79 14.92; O110 2.86 3.60 15.04; O118 1.92 -0.20 14.87; O119 4.33 1.59 14.89; O122 0.58 4.29 16.02; O123 2.89 5.97 16.02; Al127 2.84 3.66 16.96; C128 4.90 3.55 17.21; H129 4.62 3.12 18.17; H130 5.32 4.53 17.43; H131 5.71 2.88 16.92; C132 2.29 1.67 17.21; H133 2.59 0.67 16.89; H134 1.23 1.64 17.50; H135 2.86 1.75 18.14; C136 2.22 4.55 18.59; H137 2.39 3.91 19.46; H138 2.76 5.48 18.76; H139 1.16 4.78 18.56", "the path's end": "O86 2.38 1.75 12.86; Ti98 2.45 1.59 15.18; Ti99 4.89 3.42 15.17; Ti104 1.54 5.39 14.53; O109 0.50 1.80 15.00; O110 2.92 3.51 15.44; O118 1.92 -0.24 14.88; O119 4.36 1.57 14.89; O122 0.63 4.39 16.05; O123 2.78 5.96 16.05; Al127 2.23 4.46 16.88; C128 5.27 3.43 17.24; H129 4.47 3.76 17.90; H130 6.14 4.06 17.43; H131 5.53 2.40 17.48; C132 2.35 1.31 17.26; H133 2.22 0.25 17.44; H134 1.51 1.85 17.70; H135 3.28 1.63 17.74; C136 2.26 4.41 18.82; H137 2.56 3.46 19.26; H138 2.92 5.19 19.20; H139 1.25 4.63 19.18"}, "notes_on_the_results": {"doubts": ["By the path's end, Ti99–C128, O122–Al127 and O123–Al127 formed, and Al127–C128 parted too. The equation doesn't show that, and the energies include it.", "One of the potential's lowest adsorbed complexes reacted as DFT relaxed it, by this step or another, so there may be a way with no barrier, or a deeper well before the saddle."]}, "run_times": ["search for the step's paths with the learned potential PET-MAD and D3(BJ) (139 atoms): 5,566 s on 16 vCPUs (Intel Xeon).", "first guesses at the step's saddles with the learned potential PET-MAD and D3(BJ) (139 atoms): 458 s on 16 vCPUs (Intel Xeon).", "searches for saddles and their ends with a learned potential, and not DFT, 3 runs (139 atoms): 15 to 33 s each on one shared H100.", "turning groups about their bonds, with no energies: 4 s on 4 vCPUs (AMD EPYC).", "relaxations with a learned potential, and not DFT, 2 runs (139 atoms): 39 to 47 s each on one shared H100.", "checks of the proposed structures with the learned potential PET-MAD and D3(BJ), 2 runs (139 atoms): 24 to 244 s each on 8 vCPUs (AMD EPYC, Intel Xeon).", "r²SCAN+rVV10 relaxation in our DFT code, with the learned potential PET-MAD choosing the steps, 7 runs (126 to 139 atoms): 68 to 681 s each on 16 vCPUs (AMD EPYC, Intel Xeon).", "r²SCAN+rVV10 single point in our DFT code, with a search for lower electronic states, 10 runs (126 to 139 atoms): 225 to 837 s each on 16 vCPUs (AMD EPYC, AMD EPYC 9755, Intel Xeon, Intel Xeon 6975P-C).", "r²SCAN+rVV10 relaxation of a molecule in our DFT code, with the learned potential PET-MAD choosing the steps (13 atoms): 27 s on 8 vCPUs (AMD EPYC).", "r²SCAN+rVV10 single point of a molecule in our DFT code, with a search for lower electronic states (13 atoms): 34 s on 8 vCPUs (AMD EPYC).", "r²SCAN+rVV10 search for saddles and their ends in our DFT code, with the learned potential PET-MAD choosing the steps (139 atoms): 2,792 s on 16 vCPUs (AMD EPYC).", "search for the lowest product with the learned potential PET-MAD and D3(BJ) (139 atoms): 814 s on 16 vCPUs (AMD EPYC).", "rev-vdW-DF2 single point in our DFT code, with a search for lower electronic states, 2 runs (126 to 139 atoms): 88 to 134 s each on 16 vCPUs (AMD EPYC, Intel Xeon).", "RPBE single point in our DFT code, with a search for lower electronic states, 2 runs (126 to 139 atoms): 87 to 129 s each on 16 vCPUs (AMD EPYC).", "HSE06-D3(BJ) single point in our DFT code, with a search for lower electronic states (139 atoms): 38 s on one H100.", "ωB97M-V single point in our DFT code, with a search for lower electronic states (139 atoms): 93 s on one H100.", "rev-vdW-DF2 single point of a molecule in our DFT code, with a search for lower electronic states (13 atoms): 18 s on 8 vCPUs (AMD EPYC).", "RPBE single point of a molecule in our DFT code, with a search for lower electronic states (13 atoms): 9 s on 8 vCPUs (AMD EPYC).", "HSE06-D3(BJ) single point of a molecule in our DFT code, with a search for lower electronic states (13 atoms): 23 s on 8 vCPUs (AMD EPYC).", "ωB97M-V single point of a molecule in our DFT code, with a search for lower electronic states (13 atoms): 65 s on 8 vCPUs (AMD EPYC).", "HSE06-D3(BJ) single point in our DFT code, with a search for lower electronic states (126 atoms): 30 s on one H200.", "ωB97M-V single point in our DFT code, with a search for lower electronic states (126 atoms): 68 s on one H200.", "rev-vdW-DF2 single points on 3 structures in our DFT code, with a search for lower electronic states (139 atoms): 809 s on 16 vCPUs (Intel Xeon).", "RPBE single points on 3 structures in our DFT code, with a search for lower electronic states (139 atoms): 459 s on 16 vCPUs (Intel Xeon).", "HSE06-D3(BJ) single points on 3 structures in our DFT code, with a search for lower electronic states (139 atoms): 107 s on one H100.", "ωB97M-V single points on 3 structures in our DFT code, with a search for lower electronic states (139 atoms): 277 s on one H100.", "r²SCAN+rVV10 force constants by finite differences in our DFT code, 4 runs (126 to 139 atoms): 733 to 4,977 s each on 16 vCPUs (AMD EPYC, Intel Xeon).", "r²SCAN+rVV10 force constants by finite differences in our DFT code (13 atoms): 126 s on 8 vCPUs (AMD EPYC)."]}